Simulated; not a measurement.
{"formula": "Na3SbSe4", "space_group": "I-43m", "property": "relaxed structure and formation energy", "method": {"name": "r²SCAN+rVV10", "program": "dft", "known_error": "On compounds with a large volume per atom in our tests, it missed measured formation enthalpies by 0.06 eV per atom and volumes by 1.7% on average. Its competing phases and elements may have used any of our builds. Put on one zero, their energies agreed within 0.13 meV per atom in nine of ten, but about one magnetic run in fifty ended in another state."}, "notes": ["A learned potential took the relaxation's first steps, and DFT finished it. No distortion of lower symmetry was looked for, except any that an order of spins or orbitals brings, so the crystal may be unstable against one.", "The values with spin–orbit coupling rest on a further run, with no atom moved. All the others leave it out.", "The hull is built from a list of measured and predicted phases of these elements, in the same method. Most of those were relaxed by a learned potential and then loosely by DFT, which in a few left the potential's cell as it was.", "The formation energy is relative to bcc Na, rhombohedral Sb and trigonal Se.", "The gap in r²SCAN+rVV10 is typically 20 to 30% too narrow, by our tests."], "structure": {"cell": {"a": 7.425}, "sites": [["Na", "6b", 0, 0.5, 0.5], ["Sb", "2a", 0, 0, 0], ["Se", "8c", 0.1936, 0.1936, 0.1936]], "relaxed_in": "r²SCAN+rVV10", "before_relaxation": {"source": "a measured one from the Crystallography Open Database", "space_group": "I-43m", "cell": {"a": 7.501}, "sites": [["Na", "6b", 0, 0.5, 0.5], ["Sb", "2a", 0, 0, 0], ["Se", "8c", 0.1902, 0.1902, 0.1902]]}}, "values": {"formation_energy_eV_per_atom": -0.875, "energy_above_hull_meV_per_atom": 0, "cohesive_energy_eV_per_atom": 3.0, "band_gap_eV": 1.37, "gap_is_direct": true, "least_direct_gap_eV": 1.37, "density_g_per_cm3": 4.11, "volume_Å3_per_atom": 25.59, "magnetic_order": "none", "formation_energy_with_spin_orbit_eV_per_atom": -0.874, "band_gap_with_spin_orbit_eV": 1.32, "least_direct_gap_with_spin_orbit_eV": 1.32, "dimensions_of_bonding": 3, "is_polar": false, "nearest_neighbours_Å": {"Sb–Se": 2.49, "Na–Se": 3.05}, "neighbours": {"Na": "8 Se (4 at 3.05 and 4 at 3.52 Å) [distorted NaSe₈ triangular dodecahedron]", "Sb": "4 Se at 2.49 Å [SbSe₄ tetrahedron]", "Se": "1 Sb at 2.49 Å and 6 Na (3 at 3.05 and 3 at 3.52 Å)"}, "shortest_distances_of_other_pairs_Å": {"Na–Na": 3.71, "Na–Sb": 3.71}, "lowest_mixture_of_other_formulas": [{"formula": "Na3SbSe3", "space_group": "P2_13", "share_of_atoms": 0.438, "formation_energy_eV_per_atom": -0.987, "structure_is_from": "the Materials Project"}, {"formula": "Na2Se3", "space_group": "Pnma", "share_of_atoms": 0.312, "formation_energy_eV_per_atom": -0.809, "structure_is_by_analogy": true}, {"formula": "NaSbSe2", "space_group": "C2/c", "share_of_atoms": 0.25, "formation_energy_eV_per_atom": -0.751, "structure_is_by_analogy": true}], "energy_above_that_mixture_meV_per_atom": -3}, "measured": ["Measured at an unlisted temperature: a = 7.501 Å (Zeitschrift für Naturforschung B 44, 249, 1989; COD 7222865). The relaxed volume is 3.0% smaller. In the measured cell, the relaxed fractional coordinates put every atom within 0.05 Å of its measured place.", "The measured activation energy for migration of its Na atoms is 0.193 eV, of conduction, which may include making defects, from 303 to 373 K, by impedance spectroscopy, on a cold-pressed pellet (Xiong et al., Scientific Reports, 2018).", "Measured: volume 26.38 Å³/atom (diffraction)."], "notes_on_the_results": {"notes": ["Through its 8 Se, Na shares faces with 4 Na, edges with 8 Na and 2 Sb, and corners with 8 Na and 4 Sb. Through its 4 Se, Sb shares edges with 6 Na, and corners with 12 Na.", "Another structure of this formula, one built by analogy with a form of Na₃SbS₄, in space group P-42_1c, lies 1 meV per atom below the crystal, which counts as a tie, and has nearly the same volume.", "The relaxed crystal is itself among the listed phases, one from the Materials Project, and the Materials Project or the COD lists a sample in its space group.", "No moments survive from a start with parallel spins.", "The band gap is direct, at H."]}, "run_times": {"relaxation_and_ground_state": ["r²SCAN+rVV10 single point, 3 runs (8 atoms): from 7 s (3×3×3 k-mesh) to 11 s (6×6×6 k-mesh) on 4 vCPUs, summing to 26 s.", "r²SCAN+rVV10 relaxation (8 atoms, 4×4×4 k-mesh, 5 steps): 10 s on 4 vCPUs (Intel Xeon 6975P-C).", "r²SCAN+rVV10 single point with band energies, 2 runs (8 atoms, 4×4×4 k-mesh): 5 s (bands at 10 k-points) and 12 s (bands at 32 k-points) on 4 vCPUs.", "r²SCAN+rVV10+SOC single point with band energies (8 atoms, 3×3×3 k-mesh, bands at 9 k-points): 11 s on 4 vCPUs (Intel Xeon 6975P-C).", "Together these used 4.3 vCPU-minutes."]}}